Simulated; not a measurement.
{"formula": "SrCaGeS4", "space_group": "P2_1/m", "property": "Seebeck coefficient against doping and temperature", "of": {"carriers": "holes"}, "method": {"name": "Boltzmann equation at a constant relaxation time, on r²SCAN's bands with spin–orbit coupling", "program": "The DFT code and BoltzTraP2 26.3.1", "known_error": "In our only tests with gaps over 1 eV in r²SCAN, on three oxides and TiCoSb, whose gaps reach 2.2 eV, it fell short of all 14 measured coefficients, typically by a third."}, "notes": ["BoltzTraP2 interpolated the bands from 383 k-points that symmetry leaves distinct, and misses further points near the edges by about 1 meV.", "Each mass is that of one parabolic band with as many holes and the same conductivity or Seebeck coefficient.", "While one sign of carrier conducts, the coefficient depends on how the relaxation time changes with energy, and not on its length. The second set of values has scattering in proportion to the density of states, which in doped crystals missed measurements by more, nearly always falling short, and sometimes had the wrong sign.", "The highest power factor is sought among the dopings of 10¹⁷ to 10²¹ per cm³ that give the coefficient the carriers' own sign, and leave the Fermi level within 0.5 eV of the gap.", "Doping only moves the Fermi level in the static crystal's bands, which is crude at 10²¹ per cm³. Phonon drag and polarons are left out, and whether the crystal can be so doped or so heated isn't calculated.", "The remaining notes are on the crystal's structure and ground state.", "The gap in r²SCAN is typically 20 to 30% too narrow, by our tests."], "caution": "Some of these results are doubtful; see the notes after them.", "structure": {"cell": {"a": 6.623, "b": 6.696, "c": 8.032, "beta": 107.45}, "sites": [["Sr", "2e", 0.2447, 0.25, 0.4373], ["Ca", "2e", 0.2737, 0.25, 0.9451], ["Ge", "2e", 0.7328, 0.25, 0.8132], ["S", "2e", 0.9242, 0.25, 0.6311], ["S", "2e", 0.9263, 0.25, 0.0863], ["S", "4f", 0.4924, 0.0026, 0.2426]], "relaxed_in": "r²SCAN", "starting_structure": "a calculated one from the Alexandria database"}, "values": {"net_doping_per_cm3": [1e+18, 1e+19, 1e+20, 1e+21], "seebeck_coefficient_microvolt_per_K": {"300 K": [547, 351, 177, 49], "600 K": [650, 452, 260, 82], "900 K": [695, 496, 300, 111]}, "seebeck_coefficient_with_scattering_by_density_of_states_microvolt_per_K": {"300 K": [465, 270, 100, 57], "600 K": [583, 386, 201, 81], "900 K": [650, 452, 260, 96]}, "seebeck_coefficient_by_axis_microvolt_per_K": {"best conducting": {"300 K": [553, 358, 184, 53], "600 K": [658, 461, 267, 86], "900 K": [701, 503, 306, 114]}, "second": {"300 K": [525, 329, 147, -13], "600 K": [600, 402, 206, 8], "900 K": [638, 440, 242, 52]}, "third": {"300 K": [509, 312, 128, -19], "600 K": [583, 385, 189, 0], "900 K": [627, 429, 232, 63]}}, "conductivity_over_relaxation_time_1e18_per_ohm_m_s": {"300 K": [0.029, 0.29, 2.7, 19], "600 K": [0.023, 0.23, 2.2, 17], "900 K": [0.02, 0.2, 1.9, 16]}, "conductivity_over_relaxation_time_by_axis_1e18_per_ohm_m_s": {"best conducting": {"300 K": [0.073, 0.72, 6.8, 53], "600 K": [0.061, 0.6, 5.9, 49], "900 K": [0.053, 0.53, 5.2, 45]}, "second": {"300 K": [0.0094, 0.093, 0.8, 2.5], "600 K": [0.0055, 0.054, 0.49, 2.0], "900 K": [0.0036, 0.036, 0.33, 1.7]}, "third": {"300 K": [0.0063, 0.062, 0.49, 1.1], "600 K": [0.0032, 0.032, 0.28, 0.91], "900 K": [0.002, 0.02, 0.18, 0.81]}}, "fermi_level_below_the_valence_band_top_eV": {"300 K": [-0.1, -0.04, 0.04, 0.17], "600 K": [-0.26, -0.14, -0.02, 0.17], "900 K": [-0.45, -0.27, -0.09, 0.15]}, "conductivity_mass_in_electron_masses": {"300 K": [0.96, 0.97, 1.0, 1.5], "600 K": [1.2, 1.2, 1.3, 1.6], "900 K": [1.4, 1.4, 1.5, 1.8]}, "seebeck_mass_in_electron_masses": {"300 K": [1.5, 1.5, 1.7, 1.6], "600 K": [1.7, 1.7, 1.7, 1.4], "900 K": [1.6, 1.6, 1.6, 1.4]}, "highest_power_factor_over_relaxation_time_1e10_W_per_m_K2_s": {"300 K": 9.4, "600 K": 19, "900 K": 24}, "doping_at_that_power_factor_per_cm3": {"300 K": 3e+20, "600 K": 3e+20, "900 K": 4e+20}, "seebeck_coefficient_at_that_power_factor_microvolt_per_K": {"300 K": 118, "600 K": 170, "900 K": 179}, "gap_of_these_bands_eV": 2.76}, "ground_state": {"method": "r²SCAN", "program": "dft", "energy_above_hull_meV_per_atom": 26, "magnetic_order": "none"}, "notes_on_the_results": {"notes": ["The bands have a gap of 2.76 eV, against a gap of 2.76 eV without spin–orbit coupling.", "Within 0.3 eV of their top, the valence bands have maxima at Γ (one valley).", "The values without an axis are for grains of all orientations side by side. In so low a symmetry the axes are the conductivity's principal ones, which are found anew at each doping and temperature. It can conduct under 5% as well along the second and along the third as it does at best, so the coefficient there is of little use."]}, "run_times": {"this_property": ["r²SCAN+SOC single point with band energies, 3 runs (14 atoms, 30 k-points): from 42 s (bands at 40 k-points) to 3.5 min (bands at 227 k-points) on 16 vCPUs (Intel Xeon), summing to 5.9 min.", "BoltzTraP2, band interpolation and Boltzmann transport (14 atoms, 12 bands, 383 irreducible k-points): 5 s on 4 vCPUs (AMD EPYC).", "BoltzTraP2, band interpolation and search for valleys (14 atoms, 12 bands, 383 irreducible k-points): 2 s on 4 vCPUs (AMD EPYC).", "Together these used 95 vCPU-minutes."]}}